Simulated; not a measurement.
{"formula": "Rb2MnNp2Te6", "space_group": "C2/m", "property": "relaxed structure and formation energy", "method": {"name": "r²SCAN+rVV10", "program": "dft", "known_error": "On compounds of Pa to Cm in our tests, with or without rVV10, it missed over 50 measured formation enthalpies by 0.07 to 0.08 eV per atom and 147 volumes by 2.2% on average."}, "notes": ["A learned potential took the relaxation's first steps, and DFT finished it. No distortion of lower symmetry was looked for, except any that an order of spins or orbitals brings, so the crystal may be unstable against one.", "The values with spin–orbit coupling rest on a further run, with no atom moved and the spins started along c. All the others leave it out. With Pa to Cm we haven't tested the coupling's effect on the formation energy against measurement, and it can differ much between functionals and between programs.", "The hull is built from a list of measured and predicted phases of these elements, in the same method. Most of those were relaxed by a learned potential and then loosely by DFT, which in a few left the potential's cell as it was.", "In our tests the cohesive energies of 22 transition metals missed by 0.4 eV per atom on average, and a compound carries its elements' errors in proportion.", "In our tests the cohesive energies of Th to Cm missed by up to 1 eV per atom.", "The states at the Fermi level are averaged over about 0.1 eV.", "A label such as Te1 counts that element's sites, in the structure's order.", "The formation energy is relative to bcc Rb, antiferromagnetic δ-Mn (lower in r²SCAN+rVV10 than its usual form), α-Np and trigonal Te.", "Our list of phases has no other structure of this formula, so none was compared.", "A partly filled 5f shell has several states in r²SCAN, and a calculation can end in one that is up to 0.1 eV per atom above the lowest, with another gap and another ranking of the magnetic orders. In our tests, r²SCAN's volumes for metals with moments on uranium, plutonium or americium ran from 6% too small to 15% too large.", "The moments on neptunium are the spins alone, without the orbital moment, which opposes the spin and is usually as large or larger. The real moments on neptunium, and their order, may be quite different, and in many such metals they vanish.", "Neptunium has no stable isotope, so this crystal is radioactive.", "DFT can miss strong correlation in the 5f bands of neptunium, so the real states at the Fermi level may be quite different.", "Its two gaps alone don't show whether spin–orbit coupling has inverted the bands.", "r²SCAN+rVV10 can give a metal moments that are too large, or that the real one lacks, and can choose the wrong order."], "caution": "Some of these results are doubtful; see the notes after them.", "structure": {"cell": {"a": 7.54, "b": 12.972, "c": 9.029, "beta": 106.84}, "sites": [["Rb", "4g", 0, 0.1716, 0], ["Mn", "2c", 0, 0, 0.5], ["Np", "4h", 0, 0.3318, 0.5], ["Te", "4i", 0.2484, 0, 0.3075], ["Te", "8j", 0.2293, 0.1569, 0.6973]], "relaxed_in": "r²SCAN+rVV10", "before_relaxation": {"source": "a calculated one from the Alexandria database", "space_group": "C2/m", "cell": {"a": 7.551, "b": 13.02, "c": 9.126, "beta": 106.63}, "sites": [["Rb", "4g", 0, 0.1699, 0], ["Mn", "2c", 0, 0, 0.5], ["Np", "4h", 0, 0.3322, 0.5], ["Te", "4i", 0.2531, 0, 0.3118], ["Te", "8j", 0.2271, 0.158, 0.691]]}}, "values": {"formation_energy_eV_per_atom": -1.059, "energy_above_hull_meV_per_atom": 117, "cohesive_energy_eV_per_atom": 3.78, "band_gap_eV": 0.0, "states_at_fermi_level_per_eV_per_atom": 0.61, "unenhanced_sommerfeld_coefficient_mJ_per_K2_per_mol_of_atoms": 1.43, "density_g_per_cm3": 5.76, "volume_Å3_per_atom": 38.42, "magnetic_order": "ferromagnetic", "kind_of_order_is_decided_in_this_method": false, "net_moment_μB_per_formula_unit": 11.0, "formation_energy_with_spin_orbit_eV_per_atom": -1.045, "band_gap_with_spin_orbit_eV": 0.07, "dimensions_of_bonding": 3, "is_polar": false, "nearest_neighbours_Å": {"Mn–Te": 2.9, "Np–Te": 3.08, "Rb–Te": 3.63}, "neighbours": {"Rb": "6 Te (2 at 3.63, 2 at 3.64 and 2 at 3.65 Å)", "Mn": "6 Te (2 at 2.90 and 4 at 2.92 Å) [MnTe₆ octahedron]", "Np": "6 Te (4 at 3.08 and 2 at 3.09 Å) [NpTe₆ octahedron, angles 84 to 93°]", "Te1": "1 Mn at 2.90 Å, 2 Np at 3.08 Å and 2 Rb at 3.63 Å", "Te2": "1 Mn at 2.92 Å, 2 Np at 3.08 and 3.09 Å and 2 Rb at 3.64 and 3.65 Å"}, "lowest_mixture_of_other_formulas": [{"formula": "RbNpTe2", "space_group": "R-3m", "share_of_atoms": 0.485, "formation_energy_eV_per_atom": -1.432, "structure_is_from": "Alexandria"}, {"formula": "Rb2Mn3Te4", "space_group": "Ibam", "share_of_atoms": 0.273, "formation_energy_eV_per_atom": -0.913, "structure_is_from": "the Materials Project"}, {"formula": "NpTe3", "space_group": "Cmcm", "share_of_atoms": 0.242, "formation_energy_eV_per_atom": -0.961, "structure_is_from": "the Materials Project"}], "energy_above_that_mixture_meV_per_atom": 117}, "notes_on_the_results": {"notes": ["Through its 6 Te, Mn shares edges with 6 Np. Through its 6 Te, Np shares edges with 3 Mn and 3 Np. That count leaves out Rb.", "The magnetic order is undecided, since the lowest states are too close to rank with confidence."]}, "run_times": {"relaxation_and_ground_state": ["The learned potential PET-OMat, first guess at the structure, which DFT may not use (11 atoms): 6 s on 4 vCPUs (Intel Xeon).", "r²SCAN+rVV10 single point (11 atoms, 3×3×3 k-mesh, spin-polarised): 2.7 min on 4 vCPUs (Intel Xeon).", "r²SCAN+rVV10 single point, 16 runs (spin-polarised, light settings): from 26 s (11 atoms, 100 k-points) to 20 min (22 atoms, 48 k-points) on 16 vCPUs (Intel Xeon), summing to 75 min.", "r²SCAN+rVV10 relaxation, 8 runs (spin-polarised): from 4.3 min (11 atoms, 245 k-points, 4 steps) to 4.2 h (44 atoms, 72 k-points, 7 steps) on 16 vCPUs (Intel Xeon), summing to 7.0 h.", "r²SCAN+rVV10 relaxation (44 atoms, 16 k-points, spin-polarised, 8 steps): 1.8 h on 32 vCPUs (Intel Xeon).", "r²SCAN+rVV10 relaxation, with its SCF unconverged (44 atoms, 16 k-points, spin-polarised): 21 min on 16 vCPUs (Intel Xeon).", "r²SCAN+rVV10 single point with band energies, 2 runs (11 atoms, 288 k-points, spin-polarised): 3.5 min (bands at 152 k-points) and 4.5 min (bands at 10 k-points) on 16 vCPUs (Intel Xeon).", "r²SCAN+rVV10 single point with density of states (11 atoms, 48 k-points, 384-point k-mesh for the density of states, spin-polarised): 3.5 min on 16 vCPUs (Intel Xeon).", "r²SCAN+rVV10+SOC single point with density of states (11 atoms, 48 k-points, 384-point k-mesh for the density of states): 10 min on 16 vCPUs (Intel Xeon).", "r²SCAN+rVV10+SOC single point with band energies, 2 runs (11 atoms, 48 k-points): 13 min (bands at 18 k-points) and 36 min (with a search for the band edges over many further k-points) on 16 vCPUs (Intel Xeon).", "Together these used 215 vCPU-hours."]}}